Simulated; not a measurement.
{"material": "amorphous In₀.₇Si₀.₃O₁N₀.₄₃ on Ge", "family": "amorphous insulators on silicon, germanium and other cubic channels", "design": {"channel": "Ge", "host": "In", "guest": "Si", "share": 0.3, "nitrogen": 0.3}, "what": "one periodic stack of amorphous In₀.₇Si₀.₃O₁N₀.₄₃ and Ge(001), with two interfaces", "formula": "In42Ge88N30O70Si18", "method": "A stack is periodic, with two abrupt interfaces on Ge(001), and has no native oxide, interlayer, hydrogen or fixed charge. The insulator has just enough extra anions to take the electrons of the faces' cut bonds. The insulator was melted and quenched between the faces by the learned potential PET-MAD, with every mass set to 25 u, under restraints that keep the channel whole, its back bonds free of anions, the anions apart and the film unpolarised. Then r²SCAN relaxed it for up to about eight steps at one k-point, with the channel's inner planes held, and lined up the two sides by the potentials at their atoms. The insulator's edges are medians over 5 cells of the glass alone, which PET-MAD quenched and r²SCAN relaxed. They are from PBE0 with 1/ε∞ of exact exchange, in one snapshot of PET-MAD's zero-point and 300 K vibrations. The channel's edges are HSE06's at r²SCAN's lattice, with the valence edge raised as spin–orbit coupling raises r²SCAN's. The code is our DFT code, but for the channel's lattice and spin–orbit shift and the glass's ε∞, which are VASP's.", "check_against_measurements": {"summary": "This method failed its check, against internal photoemission from one group on 12 channels and photoemission from seven groups on silicon. Between channels, a change in the insulator's conduction edge over the channel's valence edge was 0.68 eV off (root mean square), where 0.5 was allowed and predicting no change gives 0.70. A change of insulator was 0.69 eV off for electrons, against 0.64, and 0.87 for holes, against 0.92. Without silica, both were about twice as far off as predicting no change. Against internal photoemission, the conduction edges of insulators other than silica lay 0.5 eV too low on silicon, on average, and 0.5 eV too high on germanium. Barriers for holes were 0.7 eV too high on average, and Al₂O₃'s and HfO₂'s on silicon 0.9 to 2.3 eV too high. Nine of the alloy channels weren't compared, SiGe among them. The channel's gap, which the barrier for electrons subtracts, is unchecked, as are the density, the permittivity and the bonds.", "properties": {}}, "caveats": ["The potential feels no long-range field, and it sets where the ions near the interface end up, and so the interface's dipole. Melting eight pairs again in r²SCAN moved their mean barriers by up to 0.7 eV, and the standard errors leave that out.", "A stack has a gap if r²SCAN gives it over 0.3 eV at its one k-point. The others are averaged in, and the mean is unsound if they are the majority.", "By our own rule, a cell is partly crystallised if its cations' strongest Bragg peak is over half a perfect crystal's. Glassy ones have 0.15 to 0.4 of it, and some lie between.", "The hybrid's gaps of these glasses can miss those of real films by about 2 eV either way. Silica's is 9.9 eV against a measured 8.9 (Afanas'ev and Stesmans, 2000)."], "this_stack": {"electron_barrier_ev": 0.097, "hole_barrier_ev": 1.933, "r2scan_gap_at_one_k_point_ev": 0.369}, "mean_of_all_stacks": {"electron_barrier_ev": null, "hole_barrier_ev": null, "percent_with_a_gap": 40.0}, "partly_crystallised": false, "strongest_bragg_peak_of_the_cations": 0.147, "mean_atom_of_the_channel_faces": {"bonds_to_insulator_anions": 2.0, "bonds_to_insulator_cations": 0.062, "bonds_along_the_face": 0.0, "share_with_under_four_bonds": 0.0}, "largest_force_left_ev_angstrom": 0.077, "quench_ps": 13.8, "structure_from_learned_potential": {"lattice_angstrom": [[11.361, 0.0, 0.0], [0.0, 11.361, 0.0], [0.0, 0.0, 34.241]], "sites_fractional": [["Ge", 0.9987, 0.007, 0.4025], ["Ge", 0.2151, 0.1972, 0.4181], ["Ge", 0.9829, 0.4718, 0.415], ["Ge", 0.2746, 0.7742, 0.4133], ["Ge", 0.4949, 0.9716, 0.4152], ["Ge", 0.7707, 0.266, 0.4079], ["Ge", 0.5122, 0.5182, 0.4255], ["Ge", 0.8015, 0.7972, 0.4204], ["Ge", 0.1352, 0.3667, 0.3766], ["Ge", 0.3744, 0.1137, 0.3756], ["Ge", 0.1306, 0.8718, 0.3698], ["Ge", 0.3922, 0.6315, 0.3759], ["Ge", 0.6157, 0.3832, 0.3771], ["Ge", 0.8764, 0.1338, 0.3641], ["Ge", 0.6392, 0.8689, 0.3735], ["Ge", 0.8782, 0.6305, 0.3781], ["Ge", 0.0095, 0.2597, 0.3298], ["Ge", 0.2525, 0.0002, 0.3306], ["Ge", 0.0004, 0.7457, 0.3324], ["Ge", 0.2575, 0.5031, 0.3357], ["Ge", 0.4967, 0.2499, 0.3349], ["Ge", 0.7473, 0.0004, 0.3302], ["Ge", 0.5072, 0.753, 0.3318], ["Ge", 0.7474, 0.5047, 0.335], ["Ge", 0.125, 0.125, 0.2903], ["Ge", 0.375, 0.375, 0.2903], ["Ge", 0.125, 0.625, 0.2903], ["Ge", 0.375, 0.875, 0.2903], ["Ge", 0.625, 0.125, 0.2903], ["Ge", 0.875, 0.375, 0.2903], ["Ge", 0.625, 0.625, 0.2903], ["Ge", 0.875, 0.875, 0.2903], ["Ge", 0.0, 0.0, 0.2488], ["Ge", 0.25, 0.25, 0.2488], ["Ge", 0.0, 0.5, 0.2488], ["Ge", 0.25, 0.75, 0.2488], ["Ge", 0.5, 0.0, 0.2488], ["Ge", 0.75, 0.25, 0.2488], ["Ge", 0.5, 0.5, 0.2488], ["Ge", 0.75, 0.75, 0.2488], ["Ge", 0.125, 0.375, 0.2074], ["Ge", 0.375, 0.125, 0.2074], ["Ge", 0.125, 0.875, 0.2074], ["Ge", 0.375, 0.625, 0.2074], ["Ge", 0.625, 0.375, 0.2074], ["Ge", 0.875, 0.125, 0.2074], ["Ge", 0.625, 0.875, 0.2074], ["Ge", 0.875, 0.625, 0.2074], ["Ge", 0.0, 0.25, 0.1659], ["Ge", 0.25, 0.0, 0.1659], ["Ge", 0.0, 0.75, 0.1659], ["Ge", 0.25, 0.5, 0.1659], ["Ge", 0.5, 0.25, 0.1659], ["Ge", 0.75, 0.0, 0.1659], ["Ge", 0.5, 0.75, 0.1659], ["Ge", 0.75, 0.5, 0.1659], ["Ge", 0.125, 0.125, 0.1244], ["Ge", 0.375, 0.375, 0.1244], ["Ge", 0.125, 0.625, 0.1244], ["Ge", 0.375, 0.875, 0.1244], ["Ge", 0.625, 0.125, 0.1244], ["Ge", 0.875, 0.375, 0.1244], ["Ge", 0.625, 0.625, 0.1244], ["Ge", 0.875, 0.875, 0.1244], ["Ge", 0.9967, 0.0032, 0.0808], ["Ge", 0.2485, 0.2501, 0.0807], ["Ge", 0.9975, 0.5018, 0.0839], ["Ge", 0.2439, 0.7501, 0.0822], ["Ge", 0.5015, 0.9974, 0.0822], ["Ge", 0.7594, 0.2436, 0.0824], ["Ge", 0.5018, 0.499, 0.0821], ["Ge", 0.7495, 0.7489, 0.079], ["Ge", 0.1205, 0.3832, 0.0416], ["Ge", 0.3729, 0.117, 0.0408], ["Ge", 0.1081, 0.8673, 0.0399], ["Ge", 0.3604, 0.6128, 0.0424], ["Ge", 0.6341, 0.3701, 0.0445], ["Ge", 0.8805, 0.1263, 0.0345], ["Ge", 0.623, 0.8792, 0.036], ["Ge", 0.8717, 0.6112, 0.0394], ["Ge", 0.9924, 0.2835, 0.9943], ["Ge", 0.2573, 0.9723, 0.0007], ["Ge", 0.9981, 0.7249, 0.9957], ["Ge", 0.2156, 0.5206, 0.9947], ["Ge", 0.5158, 0.2384, 0.0058], ["Ge", 0.7204, 0.0337, 0.9916], ["Ge", 0.4614, 0.7621, 0.0043], ["Ge", 0.7693, 0.4618, 0.9963], ["In", 0.5029, 0.6563, 0.5698], ["O", 0.7989, 0.139, 0.8036], ["In", 0.3946, 0.9281, 0.7011], ["N", 0.4663, 0.9999, 0.8372], ["N", 0.0552, 0.2408, 0.6693], ["In", 0.9032, 0.9086, 0.9206], ["Si", 0.7011, 0.6533, 0.4871], ["N", 0.1803, 0.8014, 0.8015], ["N", 0.0879, 0.2019, 0.5284], ["In", 0.881, 0.7259, 0.7292], ["Si", 0.4331, 0.2158, 0.6965], ["In", 0.176, 0.3504, 0.8372], ["In", 0.8804, 0.3792, 0.9063], ["O", 0.5036, 0.2419, 0.897], ["In", 0.4297, 0.3379, 0.7887], ["O", 0.4407, 0.3441, 0.9797], ["N", 0.6955, 0.3039, 0.5457], ["N", 0.1677, 0.5434, 0.669], ["Si", 0.5025, 0.6741, 0.9176], ["N", 0.7171, 0.3571, 0.6307], ["In", 0.229, 0.8948, 0.6103], ["O", 0.4594, 0.665, 0.7126], ["N", 0.7262, 0.7899, 0.4671], ["N", 0.2449, 0.4657, 0.9459], ["O", 0.3021, 0.2423, 0.4583], ["O", 0.7485, 0.714, 0.6359], ["In", 0.0907, 0.7553, 0.5643], ["O", 0.3924, 0.9899, 0.619], ["O", 0.2008, 0.0357, 0.9572], ["In", 0.0044, 0.1116, 0.6297], ["In", 0.5886, 0.0336, 0.7798], ["Si", 0.029, 0.3101, 0.5549], ["O", 0.848, 0.0838, 0.5082], ["Si", 0.8818, 0.685, 0.624], ["Si", 0.8169, 0.8258, 0.8188], ["O", 0.7888, 0.6794, 0.8198], ["Si", 0.3614, 0.3504, 0.4822], ["O", 0.8344, 0.5914, 0.4944], ["O", 0.3967, 0.7629, 0.903], ["Si", 0.081, 0.1636, 0.7893], ["In", 0.7823, 0.6557, 0.9253], ["O", 0.3245, 0.6244, 0.5471], ["In", 0.2323, 0.7236, 0.9322], ["O", 0.5025, 0.0886, 0.6988], ["N", 0.8134, 0.5326, 0.8771], ["Si", 0.1461, 0.0081, 0.9143], ["O", 0.8971, 0.8363, 0.7792], ["N", 0.2741, 0.49, 0.807], ["In", 0.1498, 0.6156, 0.7834], ["O", 0.8757, 0.365, 0.4308], ["In", 0.0661, 0.9166, 0.7697], ["In", 0.3234, 0.929, 0.8038], ["In", 0.0228, 0.0689, 0.4899], ["O", 0.1395, 0.9758, 0.526], ["In", 0.7035, 0.1896, 0.6002], ["N", 0.7387, 0.0291, 0.7372], ["O", 0.5693, 0.2137, 0.7907], ["O", 0.5006, 0.6946, 0.8209], ["O", 0.5836, 0.4375, 0.8129], ["Si", 0.1815, 0.0998, 0.5474], ["O", 0.1213, 0.3917, 0.5805], ["O", 0.9477, 0.4506, 0.6862], ["O", 0.1967, 0.0046, 0.7151], ["O", 0.0638, 0.6185, 0.5244], ["O", 0.3799, 0.876, 0.4318], ["O", 0.2027, 0.7175, 0.4539], ["In", 0.8121, 0.2707, 0.5002], ["In", 0.6248, 0.5681, 0.8532], ["In", 0.5314, 0.4186, 0.6327], ["N", 0.8891, 0.9311, 0.4328], ["In", 0.3792, 0.1399, 0.8682], ["Si", 0.1371, 0.8999, 0.6876], ["O", 0.2323, 0.0373, 0.8793], ["O", 0.1165, 0.8637, 0.9124], ["O", 0.0391, 0.2021, 0.833], ["N", 0.0921, 0.1027, 0.4336], ["O", 0.476, 0.301, 0.5063], ["In", 0.6629, 0.1802, 0.9188], ["N", 0.0171, 0.5882, 0.7401], ["O", 0.6998, 0.5232, 0.9557], ["O", 0.5049, 0.6706, 0.9648], ["O", 0.0724, 0.9474, 0.6489], ["In", 0.3249, 0.642, 0.6695], ["N", 0.4568, 0.9062, 0.7583], ["N", 0.9356, 0.4012, 0.5271], ["In", 0.3519, 0.1718, 0.6063], ["O", 0.3181, 0.2414, 0.823], ["N", 0.4793, 0.6013, 0.6318], ["Si", 0.8313, 0.1331, 0.7558], ["N", 0.6146, 0.1471, 0.9766], ["O", 0.0626, 0.3962, 0.8907], ["Si", 0.8763, 0.5645, 0.8326], ["In", 0.9018, 0.1, 0.8565], ["In", 0.5503, 0.8526, 0.8588], ["O", 0.6984, 0.7142, 0.7256], ["O", 0.8202, 0.1214, 0.6465], ["N", 0.3909, 0.4759, 0.4561], ["O", 0.3167, 0.1405, 0.5478], ["N", 0.7855, 0.2388, 0.8771], ["N", 0.897, 0.7643, 0.9561], ["In", 0.5423, 0.7382, 0.7615], ["In", 0.7115, 0.3025, 0.8176], ["N", 0.4755, 0.5406, 0.8937], ["In", 0.9588, 0.397, 0.752], ["In", 0.68, 0.0319, 0.6804], ["O", 0.9758, 0.0861, 0.7639], ["Si", 0.0327, 0.5652, 0.6891], ["O", 0.0361, 0.5109, 0.462], ["In", 0.3485, 0.6023, 0.8502], ["O", 0.2591, 0.4064, 0.511], ["In", 0.8122, 0.4245, 0.5818], ["O", 0.01, 0.0597, 0.9097], ["O", 0.1945, 0.6584, 0.8773], ["O", 0.9057, 0.5628, 0.6014], ["In", 0.2557, 0.5872, 0.4896], ["In", 0.0779, 0.7827, 0.8544], ["O", 0.26, 0.2955, 0.8963], ["In", 0.7363, 0.9871, 0.4723], ["O", 0.0935, 0.2667, 0.9543], ["O", 0.6251, 0.0292, 0.6186], ["N", 0.8782, 0.3698, 0.9697], ["O", 0.5004, 0.447, 0.5655], ["O", 0.3281, 0.3616, 0.6183], ["N", 0.2619, 0.8247, 0.671], ["O", 0.9349, 0.2558, 0.5879], ["O", 0.7317, 0.1971, 0.4515], ["O", 0.6275, 0.6483, 0.5266], ["O", 0.1762, 0.0554, 0.7917], ["O", 0.5476, 0.8738, 0.663], ["In", 0.4147, 0.3896, 0.9234], ["O", 0.5182, 0.3167, 0.6818], ["O", 0.9434, 0.7858, 0.5977], ["In", 0.2988, 0.454, 0.5681], ["O", 0.8576, 0.4468, 0.8054], ["O", 0.3493, 0.8542, 0.9803], ["O", 0.5167, 0.2299, 0.5843], ["O", 0.1622, 0.0806, 0.5958], ["O", 0.0082, 0.6167, 0.8289], ["O", 0.6384, 0.5727, 0.4516], ["O", 0.3625, 0.2516, 0.7365], ["O", 0.5659, 0.0215, 0.4565], ["N", 0.6299, 0.727, 0.8957], ["O", 0.3196, 0.1846, 0.6679], ["In", 0.8426, 0.3002, 0.6753], ["In", 0.604, 0.69, 0.6707], ["Si", 0.5233, 0.9266, 0.6173], ["N", 0.9047, 0.888, 0.8557], ["Si", 0.5457, 0.3203, 0.5474], ["Si", 0.9633, 0.5347, 0.5035], ["O", 0.0408, 0.837, 0.7162], ["O", 0.6873, 0.8841, 0.8148], ["O", 0.5251, 0.8325, 0.5836], ["N", 0.1131, 0.2895, 0.7657], ["In", 0.1491, 0.3773, 0.6428], ["N", 0.8314, 0.2693, 0.736], ["In", 0.1807, 0.1979, 0.7137], ["N", 0.1343, 0.6546, 0.9791], ["O", 0.7597, 0.0106, 0.9404], ["O", 0.9519, 0.6738, 0.6688], ["Si", 0.1604, 0.3584, 0.9247]]}, "structure_after_r2scan": {"lattice_angstrom": [[11.361, 0.0, 0.0], [0.0, 11.361, 0.0], [0.0, 0.0, 34.241]], "sites_fractional": [["Ge", 0.9987, 0.0067, 0.4041], ["Ge", 0.2149, 0.1954, 0.4198], ["Ge", 0.9815, 0.4697, 0.4163], ["Ge", 0.2734, 0.7729, 0.4144], ["Ge", 0.4938, 0.9702, 0.4178], ["Ge", 0.7708, 0.2633, 0.4093], ["Ge", 0.5111, 0.5165, 0.4262], ["Ge", 0.8017, 0.7955, 0.4225], ["Ge", 0.1349, 0.3664, 0.3773], ["Ge", 0.3751, 0.1138, 0.3763], ["Ge", 0.1302, 0.8713, 0.3707], ["Ge", 0.3917, 0.6304, 0.3764], ["Ge", 0.616, 0.3815, 0.3779], ["Ge", 0.8763, 0.1333, 0.3647], ["Ge", 0.6388, 0.8697, 0.3741], ["Ge", 0.8776, 0.6293, 0.3785], ["Ge", 0.0095, 0.2591, 0.3304], ["Ge", 0.2528, 0.9998, 0.3315], ["Ge", 0.0, 0.7459, 0.3327], ["Ge", 0.2573, 0.5024, 0.3357], ["Ge", 0.4973, 0.2495, 0.335], ["Ge", 0.7473, 1.0, 0.3306], ["Ge", 0.5065, 0.753, 0.3323], ["Ge", 0.7469, 0.5032, 0.3354], ["Ge", 0.125, 0.125, 0.2903], ["Ge", 0.375, 0.375, 0.2903], ["Ge", 0.125, 0.625, 0.2903], ["Ge", 0.375, 0.875, 0.2903], ["Ge", 0.625, 0.125, 0.2903], ["Ge", 0.875, 0.375, 0.2903], ["Ge", 0.625, 0.625, 0.2903], ["Ge", 0.875, 0.875, 0.2903], ["Ge", 0.0, 0.0, 0.2488], ["Ge", 0.25, 0.25, 0.2488], ["Ge", 0.0, 0.5, 0.2488], ["Ge", 0.25, 0.75, 0.2488], ["Ge", 0.5, 0.0, 0.2488], ["Ge", 0.75, 0.25, 0.2488], ["Ge", 0.5, 0.5, 0.2488], ["Ge", 0.75, 0.75, 0.2488], ["Ge", 0.125, 0.375, 0.2074], ["Ge", 0.375, 0.125, 0.2074], ["Ge", 0.125, 0.875, 0.2074], ["Ge", 0.375, 0.625, 0.2074], ["Ge", 0.625, 0.375, 0.2074], ["Ge", 0.875, 0.125, 0.2074], ["Ge", 0.625, 0.875, 0.2074], ["Ge", 0.875, 0.625, 0.2074], ["Ge", 0.0, 0.25, 0.1659], ["Ge", 0.25, 0.0, 0.1659], ["Ge", 0.0, 0.75, 0.1659], ["Ge", 0.25, 0.5, 0.1659], ["Ge", 0.5, 0.25, 0.1659], ["Ge", 0.75, 0.0, 0.1659], ["Ge", 0.5, 0.75, 0.1659], ["Ge", 0.75, 0.5, 0.1659], ["Ge", 0.125, 0.125, 0.1244], ["Ge", 0.375, 0.375, 0.1244], ["Ge", 0.125, 0.625, 0.1244], ["Ge", 0.375, 0.875, 0.1244], ["Ge", 0.625, 0.125, 0.1244], ["Ge", 0.875, 0.375, 0.1244], ["Ge", 0.625, 0.625, 0.1244], ["Ge", 0.875, 0.875, 0.1244], ["Ge", 0.9963, 0.0038, 0.0816], ["Ge", 0.2479, 0.2508, 0.0816], ["Ge", 0.997, 0.5019, 0.0846], ["Ge", 0.2429, 0.75, 0.0826], ["Ge", 0.5007, 0.9984, 0.0825], ["Ge", 0.7589, 0.2447, 0.083], ["Ge", 0.5008, 0.5001, 0.083], ["Ge", 0.7482, 0.7499, 0.0799], ["Ge", 0.1208, 0.3842, 0.0423], ["Ge", 0.3721, 0.1194, 0.0412], ["Ge", 0.1063, 0.8682, 0.0406], ["Ge", 0.3595, 0.6123, 0.0427], ["Ge", 0.6324, 0.3718, 0.0456], ["Ge", 0.8807, 0.1272, 0.0349], ["Ge", 0.6226, 0.8796, 0.0361], ["Ge", 0.8703, 0.6127, 0.0405], ["Ge", 0.9899, 0.2858, 0.996], ["Ge", 0.2553, 0.9743, 0.0026], ["Ge", 0.998, 0.726, 0.9975], ["Ge", 0.2139, 0.5228, 0.996], ["Ge", 0.5157, 0.2402, 0.0074], ["Ge", 0.7204, 0.0354, 0.9933], ["Ge", 0.4594, 0.7634, 0.0061], ["Ge", 0.7671, 0.4643, 0.9981], ["In", 0.5027, 0.6547, 0.5712], ["O", 0.7977, 0.1411, 0.8056], ["In", 0.3898, 0.9317, 0.702], ["N", 0.4642, 0.0005, 0.8386], ["N", 0.0519, 0.2444, 0.6703], ["In", 0.9032, 0.9105, 0.9225], ["Si", 0.6998, 0.6513, 0.4881], ["N", 0.1775, 0.803, 0.8031], ["N", 0.0875, 0.2023, 0.5294], ["In", 0.8763, 0.7282, 0.7312], ["Si", 0.4319, 0.2171, 0.6984], ["In", 0.1745, 0.3503, 0.8387], ["In", 0.8786, 0.3826, 0.9084], ["O", 0.5019, 0.2418, 0.8995], ["In", 0.4291, 0.3387, 0.79], ["O", 0.4455, 0.3483, 0.9809], ["N", 0.6955, 0.2998, 0.5472], ["N", 0.1632, 0.5438, 0.6716], ["Si", 0.5005, 0.6769, 0.9192], ["N", 0.7161, 0.3567, 0.6323], ["In", 0.2242, 0.896, 0.6107], ["O", 0.4539, 0.6623, 0.7145], ["N", 0.7255, 0.7887, 0.4688], ["N", 0.2436, 0.4626, 0.9482], ["O", 0.3042, 0.2383, 0.4596], ["O", 0.7425, 0.7012, 0.637], ["In", 0.086, 0.744, 0.5682], ["O", 0.3903, 0.9885, 0.6202], ["O", 0.1997, 0.0386, 0.9591], ["In", 0.0038, 0.1147, 0.6303], ["In", 0.5843, 0.033, 0.7812], ["Si", 0.029, 0.3108, 0.5558], ["O", 0.8503, 0.08, 0.5106], ["Si", 0.8777, 0.6779, 0.6263], ["Si", 0.8158, 0.8284, 0.8209], ["O", 0.7874, 0.6823, 0.822], ["Si", 0.362, 0.3483, 0.4831], ["O", 0.8329, 0.5886, 0.4946], ["O", 0.3972, 0.7689, 0.9048], ["Si", 0.0784, 0.1644, 0.7907], ["In", 0.7803, 0.6588, 0.9272], ["O", 0.3251, 0.6214, 0.5478], ["In", 0.2344, 0.7317, 0.9347], ["O", 0.501, 0.0897, 0.7013], ["N", 0.811, 0.5352, 0.8792], ["Si", 0.1448, 0.011, 0.9161], ["O", 0.8959, 0.8379, 0.7813], ["N", 0.2705, 0.4923, 0.8089], ["In", 0.1457, 0.6169, 0.7852], ["O", 0.8752, 0.3629, 0.432], ["In", 0.0639, 0.9175, 0.7706], ["In", 0.3201, 0.9305, 0.8055], ["In", 0.025, 0.064, 0.4922], ["O", 0.1484, 0.9791, 0.528], ["In", 0.702, 0.1884, 0.6019], ["N", 0.7352, 0.0296, 0.7395], ["O", 0.5669, 0.2132, 0.7927], ["O", 0.4988, 0.696, 0.8224], ["O", 0.5812, 0.4376, 0.8155], ["Si", 0.1848, 0.1046, 0.5488], ["O", 0.1214, 0.3927, 0.5812], ["O", 0.9431, 0.4518, 0.6899], ["O", 0.1909, 0.0076, 0.7155], ["O", 0.0609, 0.6161, 0.5256], ["O", 0.3789, 0.8743, 0.4328], ["O", 0.2026, 0.7154, 0.4552], ["In", 0.8141, 0.2659, 0.5021], ["In", 0.6228, 0.5693, 0.8552], ["In", 0.531, 0.4181, 0.634], ["N", 0.8899, 0.9294, 0.4344], ["In", 0.3784, 0.1416, 0.8696], ["Si", 0.1321, 0.9021, 0.688], ["O", 0.232, 0.0378, 0.8811], ["O", 0.1145, 0.8667, 0.9152], ["O", 0.0381, 0.2018, 0.8346], ["N", 0.0929, 0.1005, 0.4355], ["O", 0.4767, 0.3009, 0.5076], ["In", 0.6619, 0.182, 0.9211], ["N", 0.0132, 0.5918, 0.7424], ["O", 0.6973, 0.5268, 0.9577], ["O", 0.4987, 0.671, 0.9663], ["O", 0.0673, 0.9481, 0.6489], ["In", 0.3202, 0.6423, 0.6708], ["N", 0.4513, 0.9064, 0.7596], ["N", 0.9335, 0.4004, 0.5284], ["In", 0.3517, 0.1727, 0.6088], ["O", 0.3176, 0.2437, 0.8245], ["N", 0.4746, 0.6003, 0.6333], ["Si", 0.8281, 0.1336, 0.7579], ["N", 0.6155, 0.1485, 0.9788], ["O", 0.0602, 0.3959, 0.8923], ["Si", 0.8738, 0.5668, 0.8347], ["In", 0.9, 0.1032, 0.8586], ["In", 0.5482, 0.8532, 0.8602], ["O", 0.694, 0.7159, 0.7274], ["O", 0.8194, 0.121, 0.6483], ["N", 0.3896, 0.4735, 0.4567], ["O", 0.3177, 0.1514, 0.5497], ["N", 0.7836, 0.2418, 0.8793], ["N", 0.8923, 0.7682, 0.9592], ["In", 0.5358, 0.7382, 0.7627], ["In", 0.7077, 0.3017, 0.8204], ["N", 0.4718, 0.544, 0.8953], ["In", 0.9546, 0.3985, 0.7542], ["In", 0.6784, 0.0327, 0.6825], ["O", 0.9726, 0.0871, 0.7656], ["Si", 0.0286, 0.5663, 0.6917], ["O", 0.0357, 0.5086, 0.4631], ["In", 0.3455, 0.6038, 0.8519], ["O", 0.2597, 0.4042, 0.5119], ["In", 0.8112, 0.4227, 0.5829], ["O", 0.009, 0.0625, 0.9112], ["O", 0.1947, 0.6638, 0.8801], ["O", 0.9102, 0.5535, 0.6059], ["In", 0.2558, 0.5841, 0.4903], ["In", 0.0767, 0.7848, 0.8565], ["O", 0.2578, 0.296, 0.8977], ["In", 0.7386, 0.9868, 0.4732], ["O", 0.0904, 0.2672, 0.9559], ["O", 0.6226, 0.0288, 0.6209], ["N", 0.8746, 0.3707, 0.9717], ["O", 0.5016, 0.4463, 0.5668], ["O", 0.3268, 0.3633, 0.6204], ["N", 0.2575, 0.8264, 0.6722], ["O", 0.9361, 0.2556, 0.589], ["O", 0.7352, 0.1916, 0.453], ["O", 0.6286, 0.6446, 0.5282], ["O", 0.174, 0.0564, 0.7929], ["O", 0.544, 0.8729, 0.6647], ["In", 0.4124, 0.3917, 0.925], ["O", 0.5175, 0.3171, 0.6833], ["O", 0.935, 0.7785, 0.599], ["In", 0.3005, 0.4506, 0.5689], ["O", 0.8553, 0.4494, 0.8074], ["O", 0.3453, 0.8542, 0.9824], ["O", 0.5163, 0.2317, 0.5867], ["O", 0.1647, 0.0836, 0.5974], ["O", 0.0062, 0.6188, 0.8314], ["O", 0.6365, 0.5717, 0.4524], ["O", 0.361, 0.2553, 0.738], ["O", 0.5653, 0.0162, 0.4594], ["N", 0.6285, 0.7291, 0.8979], ["O", 0.3187, 0.1838, 0.67], ["In", 0.8413, 0.3007, 0.6767], ["In", 0.5984, 0.6888, 0.6726], ["Si", 0.5216, 0.9252, 0.6191], ["N", 0.9036, 0.8897, 0.8579], ["Si", 0.5461, 0.3189, 0.5488], ["Si", 0.9614, 0.5326, 0.5043], ["O", 0.0344, 0.8415, 0.7168], ["O", 0.6868, 0.8877, 0.8173], ["O", 0.5255, 0.8304, 0.5855], ["N", 0.1096, 0.2906, 0.7671], ["In", 0.1459, 0.3807, 0.6433], ["N", 0.8285, 0.2694, 0.7376], ["In", 0.177, 0.2022, 0.7147], ["N", 0.1339, 0.6565, 0.9802], ["O", 0.7597, 0.013, 0.942], ["O", 0.9469, 0.6741, 0.6711], ["Si", 0.1583, 0.3581, 0.9262]]}, "definitions": "The barrier for holes is the channel's valence edge less the insulator's, and that for electrons is the insulator's conduction edge less the channel's. By our own rule, the glass's valence edge passes over one filled level for every 20 anions, which in oxides usually puts it 0.2 to 0.7 eV under the highest, and with nitrogen can put it further. Its conduction edge passes over up to as many empty levels that are spread over fewer than ten atoms.", "notes_on_the_results": {"why_null": "Most of this design's stacks have no gap, so charge can cross their interfaces and pin the line-up. The mean barriers are left null, as are those of each stack with no gap."}, "run_times": ["r²SCAN and HSE06 on the channel's crystal in our DFT code (8 atoms): 44 s on 16 vCPUs (Intel Xeon).", "melt, quench and vibrations of the glass with PET-MAD, 6 runs (122 atoms): 1,439 to 3,955 s each on 4 vCPUs (AMD EPYC, Intel Xeon).", "r²SCAN relaxation of the glass in our DFT code, 6 runs (122 atoms): 338 to 1,231 s each on 16 vCPUs (Intel Xeon).", "levels of the glass in our DFT code, once with HSE06 and twice with dielectric-dependent PBE0, 5 runs (122 atoms): 363 to 895 s each on 16 vCPUs (AMD EPYC, Intel Xeon).", "melt and quench of the insulator on the channel with PET-MAD, 10 runs (248 atoms): 619 to 1,505 s each on 16 vCPUs (AMD EPYC, Intel Xeon).", "r²SCAN relaxation of the stack in our DFT code, 10 runs (248 atoms): 288 to 809 s each on 16 vCPUs (AMD EPYC, Intel Xeon)."]}